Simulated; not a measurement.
{"formula": "Au5Sb", "space_group": "P4/mmm", "property": "Bader charges", "method": {"name": "r²SCAN, with Bader's analysis of the density", "program": "our DFT code", "known_error": "In our tests on over 100 crystals, our DFT code's and VASP's mean charges of an element differed by 0.01 e in the median, and by about 0.3 e at most, in perchlorates, where our DFT code's match a calculation with all the electrons."}, "notes": ["Sites are numbered by element in the order of the structure's list, and are given only where an element's atoms differ by 0.05 e or more.", "A Bader charge is not an oxidation state: in a salt it's usually smaller, and in an alloy it also counts how the atoms share the space.", "Our own script averages the atoms' charges, and gives any maximum of the density on a bond between two like atoms of a non-metal or metalloid to those atoms.", "Electrons between the atoms, as in an electride, count as an atom's unless the density has a maximum there.", "The values leave out spin–orbit coupling."], "structure": {"cell": {"a": 3.637, "c": 8.617}, "sites": [["Au", "1a", 0, 0, 0], ["Au", "2g", 0, 0, 0.3254], ["Au", "2h", 0.5, 0.5, 0.1624], ["Sb", "1d", 0.5, 0.5, 0.5]], "relaxed_in": "r²SCAN", "starting_structure": "a calculated one from the Alexandria database"}, "values": {"mean_charges_e": {"Au": -0.13, "Sb": 0.64}, "charges_of_unlike_sites_e": {"Au1": -0.02, "Au2": -0.25, "Au3": -0.06}, "mean_basin_volumes_Å3": {"Au": 19.0, "Sb": 19.1}}, "ground_state": {"method": "r²SCAN", "program": "our DFT code", "energy_above_hull_meV_per_atom": 85, "magnetic_order": "none"}, "run_times": {"this_property": ["Our DFT code, r²SCAN single point with Bader charges (6 atoms, 768 k-points): 25 s on 4 vCPUs (Intel Xeon)."]}}